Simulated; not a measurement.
{"formula": "LaSnGe2", "space_group": "P4/mmm", "property": "relaxed structure and formation energy", "method": {"name": "r²SCAN", "program": "dft", "known_error": "On alloys and other crystals with few anions or none in our tests, it missed measured formation enthalpies by 0.05 eV per atom and volumes by 1.5% on average. Its competing phases and elements may have used any of our builds. Put on one zero, their energies agreed within 0.13 meV per atom in nine of ten, but about one magnetic run in fifty ended in another state."}, "notes": ["A learned potential took the relaxation's first steps, and DFT finished it. No distortion of lower symmetry was looked for, except any that an order of spins or orbitals brings, so the crystal may be unstable against one.", "The values with spin–orbit coupling rest on a further run, with no atom moved. All the others leave it out.", "The hull is built from a list of measured and predicted phases of these elements, in the same method. Most of those were relaxed by a learned potential and then loosely by DFT, which in a few left the potential's cell as it was.", "The states at the Fermi level are averaged over about 0.1 eV.", "The formation energy is relative to double hcp La, grey Sn and diamond Ge.", "Our list of phases has no other structure of this formula, so none was compared.", "r²SCAN puts grey tin, the reference for Sn, about 0.1 eV per atom too far below white tin, the metal (against the real difference in Mehl et al., arXiv:2010.07168). So a metal's formation energy can be about 0.1 eV too high for each Sn atom, as our fit to measured intermetallics also finds, with a wide scatter. That changes its energy above the hull only where elemental Sn is a competing phase."], "values": {"formation_energy_eV_per_atom": -0.434, "energy_above_hull_meV_per_atom": 138, "cohesive_energy_eV_per_atom": 4.17, "band_gap_eV": 0.0, "states_at_fermi_level_per_eV_per_atom": 0.55, "unenhanced_sommerfeld_coefficient_mJ_per_K2_per_mol_of_atoms": 1.31, "density_g_per_cm3": 7.03, "volume_Å3_per_atom": 23.79, "magnetic_order": "none", "formation_energy_with_spin_orbit_eV_per_atom": -0.435, "band_gap_with_spin_orbit_eV": 0.0, "states_at_fermi_level_with_spin_orbit_per_eV_per_atom": 0.55, "dimensions_of_bonding": 3, "is_polar": false, "nearest_neighbours_Å": {"La–Ge": 3.19, "Sn–Ge": 3.19}, "neighbours": {"La": "8 Ge at 3.19 Å and 4 Sn at 3.32 Å [cuboctahedron]", "Sn": "8 Ge at 3.19 Å and 4 La at 3.32 Å", "Ge": "4 La at 3.19 Å and 4 Sn at 3.19 Å"}, "shortest_distances_of_other_pairs_Å": {"Ge–Ge": 3.32}, "lowest_mixture_of_other_formulas": [{"formula": "La6Ge11", "space_group": "P2_1/c", "share_of_atoms": 0.708, "formation_energy_eV_per_atom": -0.808, "structure_is_from": "the Materials Project"}, {"formula": "Sn", "share_of_atoms": 0.25}, {"formula": "Ge", "share_of_atoms": 0.042}], "energy_above_that_mixture_meV_per_atom": 138}, "structure": {"cell": {"a": 4.688, "c": 4.328}, "sites": [["La", "1a", 0, 0, 0], ["Sn", "1c", 0.5, 0.5, 0], ["Ge", "2e", 0, 0.5, 0.5]], "relaxed_in": "r²SCAN", "before_relaxation": {"source": "a calculated one from the Alexandria database", "space_group": "P4/mmm", "cell": {"a": 4.709, "c": 4.307}, "sites": [["La", "1a", 0, 0, 0], ["Sn", "1c", 0.5, 0.5, 0], ["Ge", "2e", 0, 0.5, 0.5]]}}, "notes_on_the_results": {"notes": ["No moments survive from a start with parallel spins."]}, "run_times": {"relaxation_and_ground_state": ["The learned potential PET-MAD, first guess at the structure, which DFT may not use (4 atoms): 10 s on 4 vCPUs (AMD EPYC).", "r²SCAN single point, 3 runs (4 atoms): from 4 s (320 k-points, light settings) to 7 s (96 k-points, spin-polarised) on 4 vCPUs (AMD EPYC), summing to 17 s.", "r²SCAN relaxation (4 atoms, 384 k-points, 5 steps): 10 s on 4 vCPUs (AMD EPYC).", "r²SCAN relaxation (4 atoms, 2,156 k-points, 4 steps): 6 s on 16 vCPUs (AMD EPYC).", "r²SCAN single point with band energies (4 atoms, 432 k-points, bands at 228 k-points): 12 s on 4 vCPUs (AMD EPYC).", "r²SCAN single point with density of states (4 atoms, 1,458 k-points): 12 s on 4 vCPUs (AMD EPYC).", "r²SCAN+SOC single point with density of states (4 atoms, 1,458 k-points): 9 s on 16 vCPUs (AMD EPYC).", "Together these used 8.1 vCPU-minutes."]}}